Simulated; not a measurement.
{"conductor": "Au (fcc)", "space_group": "Fm-3m (225)", "shape": "a free-standing wire along [111]", "atoms_in_the_bare_cut's_repeat": "Au7", "nominal_diameter_nm_at_r²SCAN's_lattice": 0.47, "series": ["The wires of Au (fcc) along [111]"], "about": "The ballistic conductance counts the channels that are open along the current, with the atoms at rest. It's the most that this perfect periodic structure could pass, with ideal contacts, and isn't a resistivity: a real line conducts far less once it's longer than a mean free path, and roughness can scatter its surface's states most.", "method": "Plane-wave PAW DFT in VASP, in r²SCAN, PBEsol, RPBE and PBEsol+SOC, at 450 eV, with the datasets Au, about 11 Å of vacuum and no dipole correction. The structure is r²SCAN's, and in PBEsol and RPBE it's scaled evenly to that method's own bulk volume, without being relaxed again. PBEsol+SOC adds spin–orbit coupling to PBEsol's converged potential, without further self-consistency. The self-consistent run, which gives the work function, has a Gaussian smearing of 0.06 eV, and k-points that span 60 Å or more. In its fixed potential we took the bands and their slopes at 44 k-points in r²SCAN, on a mesh that is 8 times as fine near the Fermi level. Our own script then continued each level linearly across its cell of that mesh, found the chemical potential at 300 K, and averaged the number of open channels over the electrons' energies. The bulk's values are calculated likewise, along the same direction. The nominal diameter and cross-section are those of a cylinder that holds the conductor's atoms at the bulk's mean volume for an atom. The excess energy is at 0 K, over as much of the bulk crystal as its atoms make. 1 fΩ m² is 10⁻¹⁵ Ω m², and one quantum is 77.5 µS.", "structure_found_by": "Of the round cuts of about this diameter through the crystal, we took the one that breaks the fewest bonds for its girth, by a count of bonds and not by DFT. It keeps r²SCAN's bulk lattice along its axis, in the shortest repeat. PBEsol relaxed all its atoms, both as cut and from a shaken start with no symmetry. The shaken one ended no lower, to within 4 meV, so r²SCAN then relaxed the other. Longer repeats and other packings weren't searched, so it needn't be the lowest form, and a real wire might reconstruct or break up. r²SCAN's relaxation has 0.1 eV of smearing, and k-points that span 40 Å or more. With those it also tried a start with parallel moments and one with mixed signs. No moment of 0.1 μB stayed that lowers the cell by 3 meV, so the final runs start with no spin. r²SCAN was also searched again with its final run's settings, from parallel and mixed moments, and the lowest settled state is taken if it's over 3 meV lower, in that method alone and with no further relaxation.", "tests": "Our sums gave free electrons' exact conductance within 1% in one, two and three dimensions, but they can miscount at a node or a small gap, usually upwards, unless the mesh there is very fine. Several metals' bulk conductances are within about 1% of those that a second code, our DFT code, gave by another method, and CoSi's and CuAl2's within 3%. A finer mesh moved most tested bulks' by at most about 1%. In six wires, of Cu, Ru, Mo, NiAl, CoSi and NbAs, a cutoff of 600 eV, 5 Å more vacuum or denser k-points in the self-consistent run moved r²SCAN's conductance by at most 1.3%, its excess energy by 0.2% and its work function by 0.09 eV (2%). Two other settings matter more. ", "lab_check": "The conductance hasn't been checked against measurements. The work functions missed our check, on 24 clean faces of ten elements, in films of 1.5 nm or more, against Derry, Kern and Worth's recommended values (as arXiv:1902.07811 quotes them). On average r²SCAN's were 0.28 eV (5.9%) off, PBEsol's 0.20 eV (4.2%) and RPBE's 0.41 eV (8.7%), mostly too low, where our mark was 5%. Their changes between faces were 38 to 43% off, against a mark of 35%, though about 89% had the right sign.", "doubts": ["Some of these results are doubtful; see the notes after them."], "results": {"r²SCAN": {"ballistic_conductance_along": {"[111]": {"in_quanta_of_2e2_over_h": 1.95, "per_area_of_the_cross_section_per_fOhm_m2": 0.878, "the_bulk's_per_fOhm_m2": 0.844, "over_the_bulk's": 1.04, "quanta_with_the_chemical_potential_shifted_by_eV": {"-0.2": 1.84, "-0.1": 1.99, "+0.1": 0.915, "+0.2": 0.078}, "conductivity_over_the_bulk's_if_all_states_had_one_lifetime": 0.204}}, "density_of_states_at_the_chemical_potential_per_eV_and_atom_of_the_conductor": 1.02, "the_bulk's_density_of_states": 0.27, "work_function_eV": 5.38, "excess_energy_eV_per_atom": 1.267, "excess_energy_per_nominal_surface_J_m2": 1.35}, "PBEsol": {"lengths_scaled_by": 0.9891, "ballistic_conductance_along": {"[111]": {"in_quanta_of_2e2_over_h": 1.96, "per_area_of_the_cross_section_per_fOhm_m2": 0.9, "the_bulk's_per_fOhm_m2": 0.856, "over_the_bulk's": 1.05, "quanta_with_the_chemical_potential_shifted_by_eV": {"-0.2": 1.78, "-0.1": 1.99, "+0.1": 0.982, "+0.2": 0.217}, "conductivity_over_the_bulk's_if_all_states_had_one_lifetime": 0.218}}, "density_of_states_at_the_chemical_potential_per_eV_and_atom_of_the_conductor": 1.0, "the_bulk's_density_of_states": 0.284, "work_function_eV": 5.43, "excess_energy_eV_per_atom": 1.362, "excess_energy_per_nominal_surface_J_m2": 1.49}, "RPBE": {"lengths_scaled_by": 1.0173, "ballistic_conductance_along": {"[111]": {"in_quanta_of_2e2_over_h": 1.92, "per_area_of_the_cross_section_per_fOhm_m2": 0.836, "the_bulk's_per_fOhm_m2": 0.818, "over_the_bulk's": 1.02, "quanta_with_the_chemical_potential_shifted_by_eV": {"-0.2": 1.61, "-0.1": 1.99, "+0.1": 0.693, "+0.2": 0.209}, "conductivity_over_the_bulk's_if_all_states_had_one_lifetime": 0.191}}, "density_of_states_at_the_chemical_potential_per_eV_and_atom_of_the_conductor": 1.17, "the_bulk's_density_of_states": 0.295, "work_function_eV": 5.22, "excess_energy_eV_per_atom": 0.826, "excess_energy_per_nominal_surface_J_m2": 0.85}, "PBEsol+SOC": {"lengths_scaled_by": 0.9891, "ballistic_conductance_along": {"[111]": {"in_quanta_of_2e2_over_h": 1.03, "per_area_of_the_cross_section_per_fOhm_m2": 0.475, "the_bulk's_per_fOhm_m2": 0.855, "over_the_bulk's": 0.556, "quanta_with_the_chemical_potential_shifted_by_eV": {"-0.2": 1.77, "-0.1": 1.41, "+0.1": 0.999, "+0.2": 0.988}, "conductivity_over_the_bulk's_if_all_states_had_one_lifetime": 0.0981}}, "density_of_states_at_the_chemical_potential_per_eV_and_atom_of_the_conductor": 0.693, "the_bulk's_density_of_states": 0.3}}, "agreement_on_the_conductance_per_area": {"[111]": {"range_across_methods_as_percent_of_their_mean": 55, "it_is": "above the bulk's in some methods, and below it in others"}}, "inside_the_wire": {"about": "In r²SCAN. The shares of the conductance along [111] weigh each state by its projections on the atoms' spheres, which favour d orbitals.", "a_bond_joins_atoms_of_the_ideal_cut_within_A": 3.5, "percent_of_the_bulk's_bonds_lost": 57, "mean_change_in_a_bond's_length_percent": -3.5, "widest_distance_across_between_nuclei_A": 3.2, "percent_of_atoms_that_lost_a_bond": 100, "percent_of_the_conductance_on_those": 100}, "structure_in_r²SCAN": {"repeat_A": [[7.1486, 0.0, 0.0]], "currents'_directions": {"[111]": [1.0, 0.0, 0.0]}, "atoms_A": [["Au", 0.0, 3.6, 6.235], ["Au", 2.408, 5.185, 6.235], ["Au", 2.408, 2.807, 4.862], ["Au", 4.741, 2.015, 6.235], ["Au", 4.741, 4.393, 7.608], ["Au", 4.741, 4.393, 4.862], ["Au", 2.408, 2.807, 7.608]]}, "notes_on_the_results": {"doubts": ["In r²SCAN and RPBE the conductance changes by over half within 0.1 eV of the chemical potential, so a small error in the levels would move it much."]}, "run_times": ["r²SCAN relaxation of a bulk crystal, in VASP, 2 runs (1 atoms): 11 to 29 s each on 16 vCPUs (AMD EPYC, Intel Xeon).", "r²SCAN bands of a bulk crystal, in VASP (1 atoms): 140 s on 16 vCPUs (AMD EPYC).", "PBEsol relaxation of a bulk crystal, in VASP, 2 runs (1 atoms): 5 to 12 s each on 16 vCPUs (AMD EPYC).", "PBEsol bands of a bulk crystal, in VASP (1 atoms): 50 s on 16 vCPUs (AMD EPYC).", "RPBE relaxation of a bulk crystal, in VASP, 2 runs (1 atoms): 8 to 11 s each on 16 vCPUs (AMD EPYC).", "RPBE bands of a bulk crystal, in VASP (1 atoms): 76 s on 16 vCPUs (Intel Xeon).", "PBEsol bands with spin–orbit coupling of a bulk crystal, in VASP (1 atoms): 169 s on 16 vCPUs (Intel Xeon).", "PBEsol relaxation of a wire, in VASP, 2 runs (7 atoms): 40 to 55 s each on 16 vCPUs (Intel Xeon).", "r²SCAN relaxation of a wire, in VASP (7 atoms): 49 s on 16 vCPUs (AMD EPYC).", "r²SCAN single point of a wire, in VASP, 4 runs (7 atoms): 139 to 266 s each on 16 vCPUs (AMD EPYC).", "r²SCAN bands of a wire, in VASP (7 atoms): 398 s on 16 vCPUs (AMD EPYC).", "r²SCAN single point of a bulk crystal, in VASP (1 atoms): 44 s on 16 vCPUs (Intel Xeon).", "PBEsol bands of a wire, in VASP (7 atoms): 206 s on 16 vCPUs (AMD EPYC).", "PBEsol single point of a bulk crystal, in VASP (1 atoms): 17 s on 16 vCPUs (Intel Xeon).", "RPBE bands of a wire, in VASP (7 atoms): 231 s on 16 vCPUs (AMD EPYC).", "RPBE single point of a bulk crystal, in VASP (1 atoms): 19 s on 16 vCPUs (Intel Xeon).", "PBEsol bands with spin–orbit coupling of a wire, in VASP (7 atoms): 776 s on 16 vCPUs (AMD EPYC)."]}